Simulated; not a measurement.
{"film": "amorphous In–Ga oxide (In:Ga = 1:5)", "defect": "one added F", "series": "Added F atoms in amorphous In–Ga oxide (In:Ga = 1:5), from site to site", "method": "Plane-wave PAW DFT in our DFT code, at the one k-point (¼, ¼, ¼) and at the film's own fixed lattice. r²SCAN found the structures, with the middle of a smooth cutoff at 330 eV in the searches and then at 540 eV. HSE06, DD-PBE0 and HISS are single points at those structures, at 510 eV. DD-PBE0 has 1/ε∞ = 0.298 of exact exchange, by the film's calculated ε∞, and HISS is a double range-separated hybrid. An even number of electrons was relaxed without spin, and then tested for a lower magnetic state in r²SCAN, but not in the hybrids. \"HSE06, relaxed\" is no single point, but has each structure converged again in HSE06. At each charge DFT relaxed starting structures about the site. Where a first round of those gave a form of the wanted sort, with an even number of electrons, a learned potential proposed more. The lowest form of that sort was taken, which needn't be the lowest in the cell. Where hops were searched, it then settled, step by step, into any lower minimum that it reaches with its charge kept, either over less than 0.2 eV or, if that minimum is no hop away, by a way no higher than its lowest hop. The film wasn't annealed about it. Only the ion F⁻ was searched, between the film's atoms or in the place of an O that it pushes out. The first starts lay within about 3.5 Å of the chosen O, and were followed wherever they relaxed to. A formation energy has the Fermi level at the same method's conduction edge, counts F from ½F₂ at rest, and has Kumagai and Oba's correction for a charge's images. The edges are from a 2×2×2 mesh through Γ. Electrons that spread over more than a quarter of the atoms are the band's, and give no value. Atoms' charges and spins, lengths and harmonic wavenumbers are r²SCAN's, the last with all but the defect's own atoms held. A free energy adds the ideal gases, those atoms' modes and an O₂'s spin states, less the chosen O's three modes for each O of the film that those atoms include or replace, and no other change in the film's vibrations or edges. To see whether the glass itself had relaxed, each of r²SCAN's forms was undone and relaxed, which can miss a gain. A form one hop away wasn't, and may include one. It's the end of a hop that was recorded, and others may end lower. In, Ga and Zn count as bonded to O, F or N within 2.65, 2.35 and 2.5 Å, and to Cl within 0.35 more. Two anions are bonded within 2.1 Å, or 2.3 with Cl. A metal's count of O leaves out an added O₂. Its bond to O is broken or made if it passes that length by 0.15 Å on both sides. Coordinates are in Å from the middle of the defect's anions, or from the O that has most of a lone hole, as are a form's distances to the chosen site and to other forms. The film's change leaves out any atom that is added or taken out, with its bonds.", "film's_making": "The film is modelled by 8 cubic, periodic and stoichiometric cells of 180 atoms, with no surface and no hydrogen of their own. A learned potential cooled each from a melt, at 10 K/ps from 1,900 to 700 K, at no pressure. r²SCAN relaxed the cells to zero pressure, though a cube keeps a shear stress of about 1 GPa, and aged them: it put a vacancy (neutral, and +2) or a proton at each O, or a hydride beside each metal atom, relaxed, undid that and relaxed again, and kept any form that was over 0.04 eV lower with no O–O or metal–metal bond. A wider search can still find lower ones. A sputtered or ALD film isn't made so, and its structure may differ.", "known_errors": "At 30 sites of ten such defects in three compositions, r²SCAN's search was repeated with up to twice the starts and other random shakes. Of their 55 forms, 51 kept their energy within 0.05 eV. The other four differed by 0.3 to 0.5 eV (20 to 35% of r²SCAN's mean gap), two each way, so a search can miss a lower form. In cells four times as large, relaxed again in r²SCAN at the lower cutoff and with no new search, 55 formation energies moved by 0.13 eV, and 39 levels by 0.12 (root mean squares; both about 9% of that gap). Those of charged added O, of two holes and of two trapped electrons moved by up to 0.5. At the same structures, 16 r²SCAN levels differed in VASP by 0.04 eV, and 47 formation energies by 0.08 (root mean squares; 3 and 6% of that gap).", "lab_check": "No energy or level of this defect in an amorphous film was compared with a measurement, so those and their trends with composition are unchecked. In crystals, the enthalpies of making ZnF₂ and GaF₃ from their metals' oxides and F₂, with O₂ given off, were compared with measured ones, at 298 K and with r²SCAN's harmonic modes. HSE06's were 2.5% off (0.05 eV for each F; a root mean square), within our bar of 0.2 eV, r²SCAN's and DD-PBE0's 3%, and HISS's 6%. HSE06's gap of amorphous InGaZnO₄ is 21% under measured ones, and DD-PBE0's and HISS's are 8 to 9% over.", "cell": {"atoms": "In12 Ga60 O108", "side_Å": 12.98, "film's_density_g/cm³": 5.5}, "site": "cell 8, site 99, an O that was chosen at random, apart from its cell's others", "cell's_gap_eV": {"r²SCAN": 1.92, "HSE06": 3.04, "DD-PBE0": 4.22, "HISS": 4.04, "HSE06, relaxed": 3.08}, "calculated_static_permittivity_in_the_correction": 11.8, "charges": [{"charge": "−1", "starting_structures": "45", "it_is": "a fluoride ion", "its_anions": [{"atom": "F", "its_metals_(and_how_many_O_each_has)": "Ga at 1.93 Å (4 O), Ga at 1.99 Å (4 O)", "Bader_charge_e": -0.79}], "from_the_chosen_site_Å": 6.62, "film's_change": {"furthest_move": "O by 1.00 Å", "move_over_0.5_Å": "1 O", "bonds_broken": "2 Ga–O", "bonds_made": "2 Ga–O"}, "atoms_within_3.5_Å_xyz": "F 0.00 0.00 0.00; Ga -1.27 -1.30 -0.66; Ga 0.27 -0.16 1.96; O 1.49 -1.57 1.59; O -1.18 -2.22 1.01; O -1.67 0.61 2.07; O -2.65 -0.05 -0.63; O 1.24 1.44 1.98; O -0.93 -1.12 -2.50; Ga -2.60 1.26 0.63; O 2.80 1.24 -0.77; O 2.09 -1.24 -2.37; Ga 2.79 1.78 1.02", "its_own_atoms'_wavenumbers_cm⁻¹": [406, 328, 212], "formation_energy_eV": {"r²SCAN": -3.55, "HSE06": -3.53, "DD-PBE0": -4.08, "HISS": -4.11, "HSE06, relaxed": -3.56}, "of_which_the_images'_correction_in_r²SCAN_eV": 0.15, "to_add_for_a_free_energy_eV": {"against": "1 bar of F₂", "100 °C": 0.34, "250 °C": 0.46}}], "note_on_the_runs": "A run of rough relaxations has up to four, with the time of all and the steps of the longest.", "run_times": ["rough r²SCAN relaxations of a search, in our DFT code, 13 runs (180 to 181 atoms): 130 to 1,201 s each on 4 vCPUs (AMD EPYC, Intel Xeon).", "relaxations with a learned potential, and not DFT (181 atoms): 8 s on one shared H100.", "r²SCAN relaxation and single point, in our DFT code, 2 runs (180 to 181 atoms): 291 to 702 s each on 8 vCPUs (AMD EPYC, Intel Xeon).", "single points in HSE06, DD-PBE0, HISS, with the search for lower states, in our DFT code, 2 runs (180 to 181 atoms): 40 to 41 s each on one H100.", "HSE06 relaxation and single point, in our DFT code, 2 runs (180 to 181 atoms): 22 to 28 s each on one H100.", "r²SCAN force constants by finite differences, in our DFT code, 2 runs (180 to 181 atoms): 311 to 397 s each on 8 vCPUs (AMD EPYC, Intel Xeon).", "the molecule F₂ in each method, with its modes, in our DFT code (2 atoms): 280 s on 8 vCPUs (Intel Xeon).", "rough r²SCAN relaxations of a search, in our DFT code (180 atoms): 34 s on 8 vCPUs (AMD EPYC).", "single points in r²SCAN, HSE06, DD-PBE0, HISS, with the search for lower states, in our DFT code (180 atoms): 133 s on one H100.", "single points in HSE06, with the search for lower states, in our DFT code (180 atoms): 40 s on one H100."]}